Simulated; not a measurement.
{"material": "amorphous SiO₂/largely crystalline HfO₂ with an oxide layer of 50% Pm and 50% Zr, at 3.6×10¹⁴ cations/cm²", "family": "thinner and thicker dipole layers between amorphous silica and largely crystalline hafnia", "design": {"dopant": "Pm", "codopant": "Zr", "share": 50, "cations": 4}, "added_cations_1e14_per_cm2": {"Pm": 1.81, "Zr": 1.81}, "method": "Learned potentials made this structure. NEP89 quenched the two films, and PET-MAD relaxed them, and then, with every mass set to 25 u, melted the middle of the stack at 5000 K, held it at 3200 K for 4.5 ps, cooled it to 1400 K in 9 ps and then to 100 K, and relaxed it. r²SCAN in our DFT code at 500 eV (PAW, Γ point, dipole correction) then relaxed it for up to 12 steps, towards 0.12 eV/Å. Atoms tagged 0 stayed where the potentials put them, and those tagged 2 moved as one body. The undoped stacks' and crystalline oxides' values were calculated beforehand in our DFT code, with the same PAW files. A threshold shift is the vacuum step of a blank, which is the same stack with a layer of HfO₂, less this stack's. The learned potential is poor for open 4f shells, so it melted La in place of Pm, and only the DFT relaxation tells the two apart. There Pm is trivalent, with its 4f electrons held in the core, so their levels are left out of the gap. The blank's layer has as many cations as this one. What HSE06 adds to the blank is taken from a blank with eight. No cell was tested for whether bonds still join the silica to the hafnia.", "check_against_measurements": "At this dose the method failed its check. With La, Al and Y, mean shifts from the blank were 0.165 V off, where predicting no shift gives 0.166, though the three came out in the measured order. From the stack with no layer, which wasn't the check's zero, they were 0.05 V off. The measured values were interpolated or scaled from other doses, and the other elements and quantities are unchecked at this one. No measured shift was compared for Pm. No measured shift was compared for Zr.", "limits": "There is no silicon channel, gate metal or fixed charge, and the layer was put at the interface by hand. The potentials have no explicit long-range electrostatics. PET-MAD's energies favour large dipoles more than r²SCAN's do, so it probably exaggerates differences between layers. The slab's free faces can set its gap. The melt's height is fixed by an assumed volume for each oxide, which the added thickness mostly repeats.", "note": "This is one small glass. Its step scatters from glass to glass by 0.6 to 1.2 V, depending on the layer, so only the mean of many is a prediction. A state's shares are as our DFT code divides it among the atoms, and another division would give other shares.", "caution": "Some of these results are doubtful; see the notes after them.", "zero_of_the_shifts": "The blank only adds HfO₂ to HfO₂, which should shift nothing, yet its vacuum step lies 0.21 ± 0.05 V from that of the stack with no layer, for an unknown cause. So the zero of these shifts is unsure by about that much, and those from the blank were mostly more negative than the measured ones.", "threshold_shift_of_all_cells_V": {"mean": -0.258, "standard_error": 0.069, "cells": 127, "mean_from_the_stack_with_no_layer": -0.045}, "r2SCAN": {"vacuum_step_hafnia_less_silica_eV": -2.071, "slab_gap_eV": 3.604, "highest_filled_state_shares": {"O": 0.94, "Si": 0.02, "Hf": 0.01, "Pm": 0.0, "Zr": 0.02}, "lowest_empty_state_shares": {"O": 0.41, "Si": 0.0, "Hf": 0.59, "Pm": 0.0, "Zr": 0.0}, "threshold_shift_V": 0.186, "largest_force_left_eV_per_angstrom": 0.105, "dopants": {"Pm": {"effective_coordination_number": 6.65, "oxygen_bond_angstrom": 2.462, "share_of_its_oxygens_on_Si": 0.38, "share_of_its_oxygens_on_Hf": 0.69}, "Zr": {"effective_coordination_number": 5.36, "oxygen_bond_angstrom": 2.096, "share_of_its_oxygens_on_Si": 0.42, "share_of_its_oxygens_on_Hf": 0.75}}, "Si_O_Si_bridges": 42, "oxygens_on_one_Si": 12, "O_O_bonds": 0}, "structure_from_the_learned_potentials": {"cell_angstrom": [10.5, 10.5, 29.0], "elements": "O O Si O Si Si Si O O O O Si O O O O O O O Si O Si O Si O Si Si O O Si O Si O O O O O Si O O Si O Si Si O O Si O O O O Si Si O O O Si O Si O O O O O O O O Si O Si Si O Hf O O Hf O Hf O O Hf O Hf O O O O O Hf Hf O O Hf O O O O Hf O O Hf O O O O O O O Hf Hf O O O O Hf O Hf O Hf Hf O O Hf Hf Hf O O Hf O O Hf O Hf O O O O Hf O Hf O O O O Pm O O O O Zr O O Pm O Zr", "tags": "01110001101101101001010101101101101111000100010111111011000110001001110122111111122221211221121121211211112212212122222112221121222221112211212111111111111", "positions_angstrom": [[1.367, 3.552, 9.43], [1.046, 4.84, 11.554], [6.697, 5.121, 9.996], [1.536, 7.457, 11.723], [2.68, 0.043, 7.635], [1.785, 3.06, 7.934], [7.221, 2.867, 6.319], [5.378, 10.475, 13.889], [3.535, 5.768, 11.706], [1.906, 1.447, 7.867], [6.117, 0.535, 11.271], [1.11, 4.684, 14.757], [5.672, 4.278, 9.022], [3.109, 5.388, 18.013], [4.99, 7.419, 13.197], [3.459, 10.0, 8.981], [2.404, 1.226, 14.036], [0.466, 3.497, 7.009], [2.461, 7.602, 8.961], [9.496, 0.041, 14.7], [6.526, 1.433, 5.918], [10.13, 6.457, 16.602], [8.234, 2.994, 7.671], [7.394, 10.134, 10.943], [9.153, 5.465, 6.941], [4.705, 6.911, 11.726], [9.14, 1.74, 12.188], [6.089, 9.77, 7.152], [8.724, 0.517, 11.215], [5.119, 0.787, 12.507], [8.081, 5.749, 9.26], [0.67, 8.798, 11.343], [9.908, 2.817, 11.271], [5.876, 3.805, 6.532], [9.733, 8.308, 11.852], [7.92, 3.959, 16.21], [5.933, 6.293, 10.837], [0.923, 3.341, 10.977], [10.291, 7.312, 8.254], [7.688, 7.738, 7.729], [4.943, 3.433, 7.842], [7.319, 8.873, 11.971], [8.811, 6.591, 8.062], [9.366, 3.856, 6.789], [3.839, 0.305, 6.487], [4.021, 8.248, 11.059], [5.399, 0.698, 6.884], [1.84, 2.206, 11.646], [8.113, 6.791, 13.488], [6.548, 4.427, 13.779], [1.88, 3.931, 16.018], [2.002, 5.968, 12.187], [6.636, 3.398, 12.574], [5.242, 8.067, 8.942], [7.03, 3.994, 11.13], [1.965, 5.675, 13.801], [3.756, 8.474, 9.513], [8.5, 3.417, 5.399], [6.584, 8.789, 8.319], [3.68, 0.465, 11.9], [8.614, 6.976, 16.436], [1.533, 9.385, 7.339], [3.312, 3.668, 7.632], [7.314, 9.8, 9.368], [5.336, 2.406, 12.818], [0.505, 9.265, 9.731], [5.182, 1.82, 8.074], [8.504, 8.207, 12.883], [7.85, 2.359, 12.95], [2.235, 0.866, 12.467], [1.046, 8.33, 8.517], [1.269, 10.088, 12.118], [8.43, 9.763, 22.066], [4.932, 0.699, 23.593], [1.216, 7.536, 19.35], [1.733, 8.976, 17.892], [10.368, 5.57, 15.293], [4.904, 4.294, 17.941], [1.3, 2.256, 19.72], [4.936, 0.245, 19.963], [8.127, 4.027, 18.154], [10.177, 5.631, 21.785], [1.425, 4.512, 22.07], [3.18, 0.375, 21.782], [3.178, 5.622, 21.775], [3.548, 8.801, 16.275], [10.18, 0.38, 21.774], [9.911, 1.078, 13.474], [3.039, 6.506, 19.66], [6.679, 7.098, 23.167], [1.427, 0.697, 23.595], [0.448, 3.368, 14.09], [4.952, 8.5, 14.882], [1.425, 3.139, 23.544], [10.148, 5.36, 17.922], [10.404, 9.95, 18.021], [4.924, 3.141, 23.548], [6.848, 1.287, 19.635], [3.177, 3.097, 21.588], [6.108, 9.425, 16.192], [4.844, 9.556, 17.827], [8.426, 5.951, 23.601], [6.186, 8.3, 18.708], [5.058, 3.405, 16.285], [1.531, 10.197, 19.958], [8.711, 2.251, 18.936], [10.178, 8.354, 21.588], [6.678, 8.352, 21.584], [6.78, 6.692, 19.654], [10.179, 7.101, 23.173], [4.928, 5.949, 23.59], [4.918, 5.649, 19.997], [10.18, 3.104, 21.587], [8.41, 10.448, 19.936], [3.179, 7.096, 23.163], [3.178, 8.348, 21.579], [10.18, 1.847, 23.168], [6.68, 0.38, 21.777], [6.679, 1.845, 23.172], [3.035, 1.145, 19.692], [0.708, 7.615, 16.79], [8.43, 0.698, 23.594], [1.428, 9.762, 22.066], [3.179, 1.846, 23.172], [10.281, 0.962, 19.253], [6.356, 3.14, 18.858], [8.428, 8.393, 23.54], [1.074, 1.93, 15.32], [4.928, 8.39, 23.537], [8.43, 3.139, 23.542], [4.928, 4.508, 22.069], [6.679, 5.627, 21.778], [8.429, 4.514, 22.072], [3.528, 8.218, 18.787], [3.512, 2.899, 18.661], [6.398, 0.595, 17.885], [1.431, 8.391, 23.539], [4.93, 9.762, 22.066], [3.058, 0.213, 17.929], [10.148, 6.417, 19.781], [1.431, 5.95, 23.596], [8.4, 0.637, 15.719], [6.674, 3.1, 21.591], [0.406, 0.015, 15.469], [8.165, 9.174, 17.422], [8.437, 5.055, 20.001], [8.633, 7.542, 19.293], [1.402, 5.006, 19.97], [5.849, 6.829, 15.592], [1.672, 3.721, 18.214], [6.656, 5.529, 18.031], [0.566, 2.176, 17.362], [6.429, 1.852, 15.459], [8.892, 9.144, 14.169], [7.354, 5.767, 15.076]]}, "structure_after_r2SCAN": {"cell_angstrom": [10.5, 10.5, 29.0], "elements": "O O Si O Si Si Si O O O O Si O O O O O O O Si O Si O Si O Si Si O O Si O Si O O O O O Si O O Si O Si Si O O Si O O O O Si Si O O O Si O Si O O O O O O O O Si O Si Si O Hf O O Hf O Hf O O Hf O Hf O O O O O Hf Hf O O Hf O O O O Hf O O Hf O O O O O O O Hf Hf O O O O Hf O Hf O Hf Hf O O Hf Hf Hf O O Hf O O Hf O Hf O O O O Hf O Hf O O O O Pm O O O O Zr O O Pm O Zr", "tags": "01110001101101101001010101101101101111000100010111111011000110001001110122111111122221211221121121211211112212212122222112221121222221112211212111111111111", "positions_angstrom": [[1.367, 3.552, 9.43], [1.094, 4.939, 11.502], [6.702, 5.142, 9.966], [1.56, 7.564, 11.676], [2.68, 0.043, 7.635], [1.785, 3.06, 7.934], [7.221, 2.867, 6.319], [5.44, 10.752, 13.847], [3.575, 5.858, 11.741], [1.906, 1.447, 7.867], [6.068, 0.662, 11.177], [0.977, 4.95, 14.658], [5.672, 4.278, 9.022], [2.88, 5.844, 17.773], [5.142, 7.56, 13.134], [3.459, 10.0, 8.981], [2.322, 1.402, 14.018], [0.466, 3.497, 7.009], [2.461, 7.602, 8.961], [9.524, 0.189, 14.734], [6.526, 1.433, 5.918], [9.904, 6.836, 16.364], [8.234, 2.994, 7.671], [7.369, 10.267, 10.914], [9.153, 5.465, 6.941], [4.762, 6.98, 11.713], [9.11, 1.895, 12.237], [6.089, 9.77, 7.152], [8.679, 0.675, 11.262], [5.108, 0.964, 12.431], [8.081, 5.749, 9.26], [0.652, 8.874, 11.341], [9.896, 2.95, 11.315], [5.876, 3.805, 6.532], [9.717, 8.359, 11.835], [7.767, 4.31, 16.077], [5.951, 6.316, 10.811], [0.918, 3.427, 10.975], [10.291, 7.312, 8.254], [7.688, 7.738, 7.729], [4.943, 3.433, 7.842], [7.311, 9.058, 11.992], [8.811, 6.591, 8.062], [9.366, 3.856, 6.789], [3.839, 0.305, 6.487], [4.04, 8.303, 11.059], [5.399, 0.698, 6.884], [1.829, 2.278, 11.619], [8.011, 6.997, 13.503], [6.442, 4.643, 13.651], [1.746, 4.196, 15.915], [2.025, 6.085, 12.138], [6.614, 3.549, 12.525], [5.242, 8.067, 8.942], [7.101, 4.028, 11.079], [1.922, 5.889, 13.755], [3.756, 8.474, 9.513], [8.5, 3.417, 5.399], [6.584, 8.789, 8.319], [3.65, 0.527, 11.941], [8.38, 7.344, 16.271], [1.533, 9.385, 7.339], [3.312, 3.668, 7.632], [7.314, 9.8, 9.368], [5.294, 2.583, 12.696], [0.505, 9.265, 9.731], [5.182, 1.82, 8.074], [8.493, 8.371, 12.878], [7.812, 2.513, 13.023], [2.195, 0.956, 12.465], [1.046, 8.33, 8.517], [1.217, 10.18, 12.131], [8.208, 10.455, 21.857], [4.71, 1.39, 23.384], [0.972, 8.074, 19.047], [1.43, 9.476, 17.477], [10.236, 5.857, 15.142], [4.686, 4.717, 17.593], [1.092, 2.802, 19.539], [4.71, 0.763, 19.709], [7.914, 4.502, 18.014], [9.956, 6.323, 21.575], [1.204, 5.204, 21.861], [2.958, 1.067, 21.572], [2.957, 6.314, 21.566], [3.378, 9.243, 15.976], [9.958, 1.072, 21.564], [9.937, 1.28, 13.539], [2.806, 7.018, 19.365], [6.458, 7.79, 22.957], [1.206, 1.389, 23.385], [0.363, 3.619, 13.983], [4.85, 8.739, 14.754], [1.204, 3.831, 23.335], [9.96, 5.802, 17.735], [10.114, 10.327, 17.904], [4.703, 3.832, 23.339], [6.616, 1.773, 19.372], [2.956, 3.788, 21.379], [5.986, 9.622, 16.077], [4.606, 9.978, 17.579], [8.205, 6.643, 23.391], [5.916, 8.78, 18.576], [4.973, 3.695, 16.05], [1.298, 10.792, 19.752], [8.481, 2.758, 18.822], [9.957, 9.046, 21.378], [6.457, 9.044, 21.374], [6.526, 7.143, 19.445], [9.958, 7.793, 22.963], [4.707, 6.641, 23.38], [4.674, 6.165, 19.784], [9.958, 3.796, 21.377], [8.163, 10.938, 19.698], [2.958, 7.788, 22.954], [2.957, 9.04, 21.37], [9.959, 2.539, 22.959], [6.459, 1.071, 21.567], [6.458, 2.537, 22.962], [2.817, 1.641, 19.406], [0.481, 8.006, 16.487], [8.209, 1.389, 23.385], [1.207, 10.454, 21.856], [2.958, 2.537, 22.963], [10.079, 1.449, 19.015], [6.111, 3.599, 18.624], [8.207, 9.084, 23.33], [0.991, 2.208, 15.236], [4.707, 9.082, 23.328], [8.209, 3.831, 23.332], [4.707, 5.2, 21.86], [6.458, 6.319, 21.569], [8.208, 5.206, 21.862], [3.241, 8.715, 18.458], [3.281, 3.378, 18.388], [6.219, 1.036, 17.591], [1.21, 9.083, 23.329], [4.709, 10.454, 21.856], [2.824, 0.7, 17.631], [9.943, 6.964, 19.539], [1.21, 6.642, 23.386], [8.362, 0.808, 15.663], [6.452, 3.792, 21.382], [0.446, 0.193, 15.526], [7.911, 9.57, 17.398], [8.213, 5.599, 19.8], [8.381, 8.034, 19.101], [1.189, 5.579, 19.764], [5.474, 6.995, 15.597], [1.423, 4.204, 18.062], [6.437, 5.966, 17.837], [0.3, 2.537, 17.226], [6.408, 2.086, 15.338], [8.989, 9.314, 14.12], [7.056, 6.034, 14.998]]}, "notes_on_the_results": {"known_limit": "Where our DFT code holds a lanthanide's 4f shell in the core, it uses pslibrary's PAW files with an added f projector. That projector was set by agreement with VASP, so a repeat in VASP isn't wholly independent. "}, "run_times": ["melt and quench of 2 cells with the learned potential PET-MAD, 64 runs (155 atoms): 2,363 to 4,359 s each on 4 vCPUs (AMD EPYC, Intel Xeon).", "r²SCAN relaxation in our DFT code, 127 runs (155 atoms): 109 to 729 s each on 16 vCPUs (AMD EPYC, Intel Xeon).", "HSE06 single point in our DFT code, 4 runs (155 atoms): 402 to 594 s each on 16 vCPUs (AMD EPYC)."]}